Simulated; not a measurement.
{"formula": "K3Na3NiF8", "space_group": "R-3m", "property": "electric field gradients and quadrupole couplings", "method": {"name": "r²SCAN+U (U = 2.4 eV on Ni)", "program": "our DFT code", "known_error": "In our tests on 74 crystals, none a known magnet or with a U, 83 quadrupole couplings lay typically 10% from the measured ones, but small ones can be far off, and in four salts with nearly degenerate d orbitals Fe's Mössbauer splittings were mostly 1.6 to 3 times too large."}, "notes": ["The gradients are for atoms at rest. Vzz is the tensor's principal value of largest size. A coupling is the size of eQVzz/h, for the isotope's tabulated quadrupole moment Q (Stone, IAEA, INDC(NDS)-0833, 2021). A site's number counts its element's sites in the structure's order.", "The gradient at Ni is less sure than the known error says. In our repeats of gradients over 0.3 × 10²¹ V/m² that passed our other checks, our DFT code's and VASP's sizes differed by over a quarter at 17 of 48 sites of Ni and 12 of 44 of Ir, against 4% of all others.", "The gradients are those of the magnetic state, whose order, uneven filling of the orbitals or slight distortion can give a site a gradient or an asymmetry that the structure's symmetry forbids. Where it makes a site's atoms differ, the largest is given. An NQR line leaves out the hyperfine field of that order, which would split it.", "The remaining notes are on the crystal's structure and ground state.", "In our tests on five chlorides and bromides, the gap in r²SCAN with a U was up to 1.5 eV too narrow. We have tested no fluoride, whose gap may be several eV too narrow.", "r²SCAN+U can choose the wrong magnetic order, or give one to a crystal that really has none."], "caution": "The crystal's structure or ground state is in some doubt; see the notes after the results.", "structure": {"cell": {"a": 6.708, "c": 17.841}, "sites": [["K", "9d", 0.5, 0, 0.5], ["Na", "9e", 0.5, 0, 0], ["Ni", "3a", 0, 0, 0], ["F", "6c", 0, 0, 0.2627], ["F", "18h", 0.1463, 0.8537, 0.0631]], "relaxed_in": "r²SCAN+U (U = 2.4 eV on Ni)", "starting_structure": "a calculated one from the Alexandria database"}, "values": {"sites": {"K": {"Vzz_1e21_V_per_m2": -4.22, "asymmetry": 0.15, "isotope": "39K", "quadrupole_coupling_size_MHz": 6.16, "highest_NQR_line_MHz": 3.09}, "Na": {"Vzz_1e21_V_per_m2": 0.99, "asymmetry": 0.22, "Vzz_axis": "at 81° to its shortest bond (to F)", "isotope": "23Na", "quadrupole_coupling_size_MHz": 2.48, "highest_NQR_line_MHz": 1.25}, "Ni": {"Vzz_1e21_V_per_m2": 0.082, "asymmetry": 0.0, "isotope": "61Ni", "quadrupole_coupling_size_MHz": 0.322, "highest_NQR_line_MHz": 0.161}, "F1": {"Vzz_1e21_V_per_m2": 0.26, "asymmetry": 0.0}, "F2": {"Vzz_1e21_V_per_m2": 5.39, "asymmetry": 0.06}}}, "ground_state": {"method": "r²SCAN+U", "program": "our DFT code", "energy_above_hull_meV_per_atom": 50, "magnetic_order": "ferromagnetic", "kind_of_order_is_decided_in_this_method": false}, "notes_on_the_results": {"notes": ["The remaining notes are on the crystal's structure and ground state.", "The magnetic order is undecided, since the lowest states are too close to rank with confidence."]}, "run_times": {"this_property": ["Our DFT code, r²SCAN+U single point with electric field gradients (15 atoms, 6×6×6 k-mesh, spin-polarised): 24 s on 16 vCPUs (Intel Xeon)."]}}